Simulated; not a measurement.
{"formula": "Ca2CuAl3", "space_group": "P6_3/mmc", "property": "phonon-limited electrical resistivity", "method": {"name": "Harmonic phonons and their coupling to the electrons by linear response in r²SCAN, without spin–orbit coupling, and then the Boltzmann equation, whose result our own script scales to the converged plasma energy", "program": "dft", "known_error": "In our tests it gave 0.35 to 1.6 times the measured resistivities of 37 compounds, and typically 0.85 times."}, "notes": ["The mesh of phonons stands for a supercell 11 Å wide. The electrons' smearing of 0.4 eV, with which the phonons were calculated, can hide a weak charge-density wave. For the sums over the Fermi surface, the phonons and their coupling were interpolated onto a much denser mesh.", "The resistivity that is given without an axis is the inverse of the conductivity's mean over directions, the mean free path is a mean too, and the plasma energy a root mean square.", "The mean free path isn't scaled to the converged plasma energy, and its convergence with the mesh for the Fermi surface wasn't checked. With an eighth of the points on the mesh for the Fermi surface, the resistivity comes out within 1%, and the wire's differs by under 1%. The full mesh's density of states is within 3% of the converged one. The phonons' own mesh wasn't refined.", "In our tests on 20 superconductors, λ in r²SCAN was typically 1.5 times the value inferred from experiment."], "structure": {"cell": {"a": 5.619, "c": 8.747}, "sites": [["Ca", "4f", "1/3", "2/3", 0.0616], ["Cu", "2a", 0, 0, 0], ["Al", "6h", 0.8359, 0.6718, 0.25]], "relaxed_in": "r²SCAN", "starting_structure": "a calculated one from the Alexandria database"}, "values": {"resistivity_300K_microohm_cm": 22, "resistivity_by_axis_300K_microohm_cm": {"a": 19, "c": 30}, "resistivity_rise_300K_percent_per_K": 0.38, "resistivity_77K_microohm_cm": 2.5, "resistivity_of_8nm_wire_along_best_of_three_axes_300K_microohm_cm": 37, "current_weighted_mean_free_path_300K_nm": 11, "drude_lifetime_300K_fs": 17, "electronic_thermal_conductivity_by_wiedemann_franz_300K_W_per_m_K": 33, "plasma_energy_eV": 3.6, "plasma_energy_by_axis_eV": {"a": 3.9, "c": 3.0}, "root_mean_square_fermi_speed_1e6_m_per_s": 0.55, "states_of_both_spins_at_fermi_level_per_eV_per_atom": 0.33, "electron_phonon_coupling_lambda": 0.25, "transport_electron_phonon_coupling": 0.26, "phonon_energy_below_which_half_of_the_transport_coupling_lies_meV": 24, "phonon_energy_below_which_half_of_the_resistivity_at_77K_lies_meV": 18}, "ground_state": {"method": "r²SCAN", "program": "dft", "energy_above_hull_meV_per_atom": 9, "magnetic_order": "none"}, "notes_on_the_results": {"notes": ["In μΩ cm, the resistivity is 1207 times the transport coupling, λ_tr, over the square of the plasma energy in eV, times 0.92 for how fully 300 K excites the phonons, and times 0.99 for the rest: the current favours the states that scatter least, and the bands change within kT of the Fermi level. The rise with temperature and the value at 77 K are by Ziman's formula, which at 77 K lay 10 to 80% above the full Boltzmann equation in our tests.", "The wire is a square one along a, the best of three directions at right angles, whose walls scatter every electron diffusely. Wires in other directions may differ: in our two tests on cubic metals, they gave up to 7% more in NiAl, and about twice as much in ReO₃."]}, "run_times": {"this_property": ["r²SCAN single point, 2 runs (12 atoms): 6 s (48 k-points) and 16 s (486 k-points) on 4 vCPUs (Intel Xeon).", "r²SCAN relaxation (12 atoms, 245 k-points, 3 steps): 10 s on 16 vCPUs (Intel Xeon).", "r²SCAN DFPT electron–phonon coupling with its ground state, Boltzmann resistivity and Eliashberg equations (12 atoms, 6×6×6 k-mesh, 2×2×2 q-mesh, 16×16×16 fine k- and q-mesh): 17 min on 60 vCPUs (Intel Xeon).", "Together these used 17 vCPU-hours."]}}